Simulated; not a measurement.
{"formula": "Ti3Ni4Zn2", "space_group": "P-3m1", "property": "optical response and colour of a metal", "method": {"name": "r²SCAN", "program": "dft", "known_error": "In our tests on 21 metals, its reflectance near 633 nm missed the measured one by 4 percentage points in the median, but by 19 to 28 in copper, TiN and AuAl₂, and in an earlier test by 38 in VN."}, "notes": ["The spectrum is that of independent particles, without local fields or spin–orbit coupling. The free electrons' damping isn't calculated, but taken as 0.1 eV. The transitions between bands are smeared by 0.1 eV, and their lifetimes, which would smooth peaks and dips, are left out.", "A reflectance is a flat surface's at normal incidence, and the colour is that of its mirror reflection in daylight. They and ε are means over polarisations. The film is free-standing and has that mean ε, and the sunlight is AM1.5G. The sphere is far smaller than the wavelength, and a value for a range is a mean over photon energy. The dip is the lowest clear local minimum from 390 to 750 nm, and its place is only rough.", "The lowest plasmon is taken as the first energy at which ε₁ rises through zero with an ε₂ under 2, or under 5 if that zero is sharp. The strongest peak of energy loss can lie far higher. Over 8 eV ε₁ often grazes zero, so the plasmon can be many eV wide, and another zero could have counted. Its energy hasn't been tested against measurement."], "structure": {"cell": {"a": 4.12, "c": 7.793}, "sites": [["Ti", "1a", 0, 0, 0], ["Ti", "2d", "1/3", "2/3", 0.4151], ["Ni", "2c", 0, 0, 0.3369], ["Ni", "2d", "1/3", "2/3", 0.0948], ["Zn", "2d", "1/3", "2/3", 0.7784]], "relaxed_in": "r²SCAN", "starting_structure": "a calculated one from the Alexandria database"}, "values": {"unscreened_plasma_energy_of_free_electrons_eV": 2.62, "least_unscreened_plasma_energy_over_polarisations_eV": 2.44, "polarisation_of_plasmon_and_onset": "along c", "lowest_plasmon_eV": 14.62, "interband_onset_eV": null, "reflectance_percent": {"450 nm": 56, "550 nm": 51, "633 nm": 51, "650 nm": 50}, "permittivity_at_633_nm": {"ε1": 6.8, "ε2": 21}, "dip_in_reflectance": {"wavelength_nm": 690, "reflectance_percent": 49}, "interband_ε2": {"0.5 eV": 85, "0.75 eV": 60, "1 eV": 41, "1.25 eV": 32, "1.5 eV": 21, "2 eV": 21, "3 eV": 19, "5 eV": 7.5}, "colour_CIELAB": {"L*": 78, "a*": -1, "b*": -4, "C*": 4}, "sunlight_absorbed_by_an_opaque_piece_percent": 42, "daylight_through_a_10_nm_film_percent": 19, "width_of_hyperbolic_range_eV": 0.0, "absorption_of_a_small_sphere_in_water_um2_per_um3": {"400 to 700 nm": 11, "700 to 1350 nm": 5.5}, "mean_interband_ε2_from_800_to_2500_nm": 45}, "ground_state": {"method": "r²SCAN", "program": "dft", "energy_above_hull_meV_per_atom": 41, "magnetic_order": "none"}, "notes_on_the_results": {"notes": ["The free electrons' plasma energy is 2.62 eV (2.4 across c and 2.9 along c). The plasmon is given for light polarised along c, where the crystal conducts best. That polarisation's ε₁ first rises through zero at 1.59 eV, but with an ε₂ of 17 that is too damped to count as a plasmon. The lowest zero that is sharp, or has little loss, is the plasmon at 14.62 eV.", "Up to 8 eV, the mean ε₂ of the transitions between bands has local peaks of 26 at 2.5 eV and 6.0 at 7.2 eV. For light polarised along c, the ε₂ of the transitions between bands is already over 1 at 0.3 eV, the lowest energy that is looked at, so no onset is given. A clear window, in which it stays under 1 just above the plasmon, is looked for only where the plasmon lies under 5 eV.", "At 633 nm, depending on the polarisation, it reflects 50% across c and 52% along c, a contrast of 2 points.", "The absorption of a small sphere of it in water has no strong, clear peak between 0.5 and 5 eV, but rises to 69 μm² per μm³ by 5 eV. The sphere's plasmon needs ε₁ near −3.5 and a small ε₂.", "From 6.58 eV to 7.15 eV, ε₁ is negative for one polarisation and positive for another, and that is the widest of several such stretches. But to count as hyperbolic it has to be larger in size than ε₂ in both, and no such range is 0.05 eV wide. Within that stretch it comes nearest at 7.05 eV, where ε is −0.45 + 6.1i across c and 0.37 + 5.4i along c."]}, "run_times": {"this_property": ["r²SCAN single point with independent-particle optics (9 atoms, 576 k-points, 139 bands, k·p interpolation between the k-points): 83 s on 4 vCPUs (AMD EPYC)."]}}